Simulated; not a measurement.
{"formula": "YCuTe2", "space_group": "P3m1", "property": "electric field gradients and quadrupole couplings", "method": {"name": "r²SCAN+rVV10", "program": "dft", "known_error": "In our tests on 74 crystals, 83 quadrupole couplings of various elements lay typically 10% from the measured ones, and within 25% four times in five, though small ones can be far off."}, "notes": ["The gradients are for atoms at rest. Vzz is the tensor's principal value of largest size. A coupling is the size of eQVzz/h, for the isotope's tabulated quadrupole moment Q (Stone, IAEA, INDC(NDS)-0833, 2021). A site's number counts its element's sites in the structure's order.", "Spin–orbit coupling is left out, which can move the gradients at and beside Te. In our tests it moved some heavy elements' by next to nothing, and Bi's in Bi₂Se₃ by over half.", "The remaining notes are on the crystal's structure and ground state.", "r²SCAN+rVV10 puts Cu's and Ag's filled d levels too high, so such a compound's gap is typically 0.6 to 1.1 eV too narrow, and can close.", "With spin–orbit coupling a gap in r²SCAN+rVV10 is usually too narrow, so it needn't be nearer the real one than the gap without."], "caution": "The crystal's structure or ground state is in some doubt; see the notes after the results.", "structure": {"cell": {"a": 4.323, "c": 6.856}, "sites": [["Y", "1a", 0, 0, 0], ["Cu", "1b", "1/3", "2/3", 0.3732], ["Te", "1b", "1/3", "2/3", 0.7523], ["Te", "1c", "2/3", "1/3", 0.2771]], "relaxed_in": "r²SCAN+rVV10", "starting_structure": "a calculated one from the Open Quantum Materials Database"}, "values": {"sites": {"Y": {"Vzz_1e21_V_per_m2": -0.024, "asymmetry": 0.0}, "Cu": {"Vzz_1e21_V_per_m2": -0.77, "asymmetry": 0.0, "Vzz_axis": "along c (towards a neighbouring Te)", "isotope": "63Cu", "quadrupole_coupling_size_MHz": 4.08, "highest_NQR_line_MHz": 2.04}, "Te1": {"Vzz_1e21_V_per_m2": 11.8, "asymmetry": 0.0}, "Te2": {"Vzz_1e21_V_per_m2": -15.5, "asymmetry": 0.0}}}, "ground_state": {"method": "r²SCAN+rVV10", "program": "dft", "energy_above_hull_meV_per_atom": 29, "magnetic_order": "none"}, "notes_on_the_results": {"notes": ["By Löwdin's projections, Cu's d orbitals hold 9.83 electrons, and dxy + dx²−y² − (dxz + dyz)/2 − dz² is −0.01, with z along the axis of Vzz. These counts move charge from anions to cations, so they compare only between sites with like neighbours, and to about 0.03 electron. A positive imbalance makes Vzz more positive, but uneven p orbitals, which aren't counted, often outweigh it.", "The remaining notes are on the crystal's structure and ground state.", "Another structure of this formula, one from the Materials Project in space group P2/m, lies 7 meV per atom below the crystal."]}, "run_times": {"this_property": ["r²SCAN+rVV10 single point with electric field gradients (4 atoms, 450 k-points): 12 s on 4 vCPUs (AMD EPYC).", "r²SCAN+rVV10 single point (4 atoms, 450 k-points): 17 s on 4 vCPUs (AMD EPYC).", "Together these used 1.9 vCPU-minutes."]}}